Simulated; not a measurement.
{"formula": "YCu2ScO4", "space_group": "P-3m1", "property": "phonon spectrum", "method": {"name": "harmonic phonons by finite displacements in r²SCAN", "program": "Our DFT code for the forces and phonopy 4.13 for the interpolation, with our own scripts for the force constants and sums", "known_error": "In our tests of r²SCAN, 11 of 136 crystals with a measured structure had an imaginary mode, and in 7 crystals whose lowest mode was at 20i to 73i cm⁻¹, VASP's lay within 9 cm⁻¹ of it."}, "notes": ["The LO–TO splitting is from Born charges and ε∞ found by perturbation theory in our DFT code with r²SCAN.", "The zone's boundary is listed only where a wave doubles the cell.", "A negative frequency is an imaginary one.", "The remaining notes are on the crystal's structure and ground state.", "r²SCAN binds monovalent Cu in oxides too weakly against divalent Cu and the metal, by about 0.1 eV for each Cu atom in our test against measurement. So it makes Cu₂O unstable against CuO and Cu, though the real one is stable.", "r²SCAN puts Cu's and Ag's filled d levels too high, so such a compound's gap is typically 0.8 to 1.5 eV too narrow, and can close."], "caution": "Some of these results are doubtful; see the notes after them.", "structure": {"cell": {"a": 3.381, "c": 11.348}, "sites": [["Y", "1a", 0, 0, 0], ["Cu", "2d", "1/3", "2/3", 0.2569], ["Sc", "1b", 0, 0, 0.5], ["O", "2d", "1/3", "2/3", 0.0969], ["O", "2d", "1/3", "2/3", 0.4165]], "relaxed_in": "r²SCAN", "starting_structure": "a calculated one from the Open Quantum Materials Database"}, "values": {"has_imaginary_modes": true, "most_imaginary_frequency_cm-1": -19, "most_imaginary_at": "K", "highest_frequency_cm-1": 737, "optical_frequencies_at_gamma_cm-1": [44, 44, 108, 108, 130, 130, 222, 224, 277, 277, 300, 348, 348, 371, 371, 402, 402, 624, 687, 688, 737], "frequencies_at_zone_boundary_cm-1": {"A": [25, 25, 29, 29, 112, 119, 119, 123, 123, 129, 278, 278, 281, 322, 342, 342, 379, 379, 400, 400, 684, 689, 733, 737], "L": [39, 59, 82, 90, 97, 142, 154, 177, 190, 194, 299, 317, 324, 338, 372, 385, 390, 395, 454, 493, 609, 617, 649, 657], "M": [39, 66, 73, 92, 95, 141, 154, 177, 187, 198, 297, 318, 327, 337, 373, 382, 390, 400, 452, 493, 609, 617, 651, 654]}, "dispersion_cm-1": {"(ζ, 0, 0)": {"ζ = 0": [0, 0, 0, 44, 44, 108, 108, 130, 138, 222, 224, 277, 300, 302, 348, 371, 371, 402, 402, 506, 624, 687, 688, 737], "ζ = 1/8*": [27, 48, 76, 77, 100, 107, 112, 133, 159, 212, 227, 280, 288, 353, 361, 368, 371, 398, 400, 506, 626, 655, 679, 725], "ζ = 1/4": [53, 78, 82, 86, 101, 122, 148, 171, 181, 230, 248, 265, 291, 349, 358, 363, 389, 395, 442, 505, 615, 632, 657, 700], "ζ = 3/8*": [51, 73, 76, 89, 97, 146, 150, 168, 185, 215, 288, 304, 305, 348, 362, 368, 386, 393, 462, 499, 605, 631, 641, 673], "ζ = 1/2": [39, 66, 73, 92, 95, 141, 154, 177, 187, 198, 297, 318, 327, 337, 373, 382, 390, 400, 452, 493, 609, 617, 651, 654]}, "(ζ, ζ, 0)": {"ζ = 0": [0, 0, 0, 44, 44, 108, 108, 130, 138, 222, 224, 277, 300, 302, 348, 371, 371, 402, 402, 506, 624, 687, 688, 737], "ζ = 1/6*": [56, 79, 83, 86, 99, 146, 157, 176, 180, 243, 244, 269, 296, 343, 362, 369, 386, 397, 451, 501, 608, 634, 648, 691], "ζ = 1/4": [37, 74, 76, 87, 90, 141, 184, 187, 214, 238, 288, 293, 313, 342, 363, 370, 392, 400, 465, 495, 603, 619, 642, 662], "ζ = 1/3": [-19, 78, 78, 80, 80, 139, 184, 184, 269, 269, 280, 298, 298, 352, 352, 365, 402, 402, 467, 493, 606, 606, 647, 647], "ζ = 1/2": [39, 66, 73, 92, 95, 141, 154, 177, 187, 198, 297, 318, 327, 337, 373, 382, 390, 400, 452, 493, 609, 617, 651, 654]}, "(0, 0, ζ)": {"ζ = 0": [0, 0, 0, 44, 44, 108, 108, 130, 130, 224, 224, 277, 277, 334, 348, 348, 371, 371, 402, 402, 686, 688, 733, 737], "ζ = 1/8*": [7, 7, 31, 43, 43, 109, 109, 130, 130, 201, 245, 277, 277, 333, 347, 347, 373, 373, 402, 402, 686, 688, 733, 737], "ζ = 1/4*": [14, 14, 39, 39, 61, 112, 112, 128, 128, 176, 263, 277, 277, 329, 345, 345, 375, 375, 401, 401, 685, 689, 733, 737], "ζ = 3/8*": [20, 20, 34, 34, 90, 116, 116, 125, 125, 150, 276, 278, 278, 325, 343, 343, 378, 378, 400, 400, 685, 689, 733, 737], "ζ = 1/2": [25, 25, 29, 29, 112, 119, 119, 123, 123, 129, 278, 278, 281, 322, 342, 342, 379, 379, 400, 400, 684, 689, 733, 737]}}, "density_of_states": {"bin_width_cm-1": 40, "percent_of_modes": [2, 9, 11, 7, 8, 4, 4, 8, 7, 14, 1, 4, 4, 0, 0, 8, 7, 2, 0], "percent_imaginary": "<0.1"}, "mean_frequency_cm-1": null, "zero_point_energy_meV_per_atom": null, "vibrational_entropy_J_per_K_mol_atoms": null, "isochoric_heat_capacity_J_per_K_mol_atoms": null}, "ground_state": {"method": "r²SCAN", "program": "our DFT code", "energy_above_hull_meV_per_atom": 59, "magnetic_order": "none"}, "notes_on_the_results": {"notes": ["The force constants are from frozen waves at 8 distinct wavevectors, on a superlattice that is at least 13 Å across. One more wave was calculated, where the interpolation was imaginary.", "There are imaginary modes at 1 of the 9 wavevectors that were calculated. The lowest calculated mode is 19i cm⁻¹ at K. It has 70% of its kinetic energy on Y and 21% on Cu. Y moves furthest. So the crystal would probably distort at 0 K, unless zero-point motion prevents it. Heat can make such a structure stable, which harmonic phonons can't show.", "The optical frequencies at Γ are without the shift of the longitudinal modes, which takes none above the highest.", "The sums over the modes don't count as values, since they need every mode to be real. With every imaginary mode taken as a real one of the same size, the sums over the zone give a mean frequency of 312 cm⁻¹, a zero-point energy of 58.1 meV per atom, and at 298 K an entropy of 23.8 and a heat capacity of 20.0 J/(K·mol of atoms). The lowest gap in the spectrum runs from 506 to 603 cm⁻¹.", "The dispersion's lines are in the reciprocal axes of the conventional cell, and run from Γ up to the wave that doubles the primitive cell. A point with * is interpolated, which is least sure for the lowest branches, and can make a real mode imaginary. At ζ = 0 the longitudinal modes have their shift for that direction. Here the interpolation may well make the lowest modes too soft."]}, "run_times": {"this_property": ["Our DFT code, r²SCAN single point, 12 runs (8 atoms): from 14 s to 55 s (both of those: 256 k-points) on 4 vCPUs (Intel Xeon), summing to 8.7 min.", "Our DFT code, r²SCAN single point, 58 runs: from 6 s (16 atoms, 128 k-points) to 78 s (32 atoms, 64 k-points) on 16 vCPUs, summing to 38 min.", "Our DFT code, r²SCAN DFPT permittivity and Born charges with their ground state (8 atoms, 144 k-points, further k-points of its own for the field's response): 11 s on 16 vCPUs (Intel Xeon).", "phonopy, phonon spectrum and thermal properties from given force constants (8 atoms): 2 s on 4 vCPUs (AMD EPYC).", "phonopy, phonon density of states from given force constants (8 atoms): 2 s on 4 vCPUs (AMD EPYC).", "phonopy, phonon dispersion from given force constants (8 atoms): 2 s on 4 vCPUs (AMD EPYC).", "Together these used 11 vCPU-hours."]}}